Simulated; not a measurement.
{"formula": "Ba2Au4GeSb3", "space_group": "P-4m2", "property": "orbital make-up of the electronic states", "method": {"name": "r²SCAN+rVV10, with Löwdin's projections of the states", "program": "our DFT code", "known_error": "In our tests on 61 crystals, our DFT code and VASP agreed within 0.05 eV on a centre and 1 point on a share nine times in ten, but another choice of orbitals often changes a share by 10 to 60% of itself, and typically moves a centre by 0.1 eV, or by 0.3 for an early metal's d and 0.7 for a metal's p."}, "notes": ["Our DFT code projects the states on free atoms' orbitals, made orthogonal by Löwdin's method, and our own script averages over energy, so counts and shares are approximate.", "A shell's centre is the mean energy of the middle 80% of its filled states, over all its element's atoms, and its marks are the means around their 10% and 90% points. Its count includes its share of the bonds, so a formally empty shell has one too.", "Energies are from the Fermi level, and states are counted down to −12 eV, or −17 for Ba 5p, Ge 4s, Ge 4p, Sb 5s and Sb 5p. A shell may have gaps between its marks, so its centre is a mean and needn't be a level. Weight in a distant band can pull a mark far out, and the centre too.", "Densities of states are of both spins, and are converged to about 5%, except beside narrow peaks and in dips. Those at the Fermi level are averaged over about 0.1 eV, so beside a steep edge they take in its tail.", "The rest of the states lies in shells that aren't named, such as most elements' outer s, or in no orbital, as between the atoms. Most metals' empty p shells aren't projected on, so their neighbours' counts and shares take in part of that weight.", "The empty d shell of Ba is projected on for the shares, and not for the counts.", "The d shell of Ba is wide enough to take in part of the neighbours' states, so its weight at the Fermi level can be too high.", "These states are calculated without spin–orbit coupling, which would split Au 5d, Ba 5p and Sb 5p."], "structure": {"cell": {"a": 4.829, "c": 10.867}, "sites": [["Ba", "2g", 0, 0.5, 0.248], ["Au", "1a", 0, 0, 0], ["Au", "1b", 0.5, 0.5, 0], ["Au", "2g", 0, 0.5, 0.6181], ["Ge", "1c", 0.5, 0.5, 0.5], ["Sb", "1d", 0, 0, 0.5], ["Sb", "2g", 0, 0.5, 0.8694]], "relaxed_in": "r²SCAN+rVV10", "starting_structure": "a calculated one from the Alexandria database"}, "values": {"filled_shells": {"Ba 5p": {"electrons_per_atom": 6.0, "centre_eV": -13.79, "lower_mark_eV": -13.9, "upper_mark_eV": -13.1}, "Au 5d": {"electrons_per_atom": 9.7, "centre_eV": -4.99, "lower_mark_eV": -6.1, "upper_mark_eV": -3.4}, "Ge 4s": {"electrons_per_atom": 1.8, "centre_eV": -8.07, "lower_mark_eV": -10.2, "upper_mark_eV": -2.5}, "Ge 4p": {"electrons_per_atom": 3.0, "centre_eV": -2.98, "lower_mark_eV": -7.1, "upper_mark_eV": -0.5}, "Sb 5s": {"electrons_per_atom": 1.8, "centre_eV": -9.69, "lower_mark_eV": -11.2, "upper_mark_eV": -3.2}, "Sb 5p": {"electrons_per_atom": 3.9, "centre_eV": -3.37, "lower_mark_eV": -6.4, "upper_mark_eV": -0.7}}, "states_at_the_fermi_level_per_eV_per_atom": 0.31, "mean_states_per_eV_per_atom_in_ranges_from_the_fermi_level": {"−1.5 to 0 eV": 0.43, "−0.3 to 0 eV": 0.3, "0 to 0.3 eV": 0.32, "0 to 1.5 eV": 0.26}, "shares_at_the_fermi_level_percent": {"Sb 5p": 38, "Ge 4p": 16, "Ba 5d": 15, "Au 5d": 15, "Sb 5s": 3, "Ge 4s": 1, "the rest": 12}, "states_at_the_fermi_level_per_eV_per_atom_of_its_element": {"Ba 5d": 0.24, "Au 5d": 0.11, "Ge 4s": 0.028, "Ge 4p": 0.51, "Sb 5s": 0.034, "Sb 5p": 0.39}}, "ground_state": {"method": "r²SCAN+rVV10", "program": "our DFT code", "energy_above_hull_meV_per_atom": 15, "magnetic_order": "none"}, "notes_on_the_results": {"notes": ["Within 1.5 eV of the Fermi level the density of states, per eV and atom and averaged over about 0.1 eV, is highest (0.56) at −1.30 eV. Within 1.5 eV of the Fermi level it is lowest (0.21) at +1.10 eV."]}, "run_times": {"this_property": ["Our DFT code, r²SCAN+rVV10 single point with density of states, 2 runs (10 atoms, 256 k-points, 1,176-point k-mesh for the density of states): 46 to 54 s each on 16 vCPUs (AMD EPYC).", "Of these, the runs added for the analysis of the shells (methods run: r²SCAN+rVV10) used 14 vCPU-minutes.", "Of these, the runs added for the analysis of the Fermi level (methods run: r²SCAN+rVV10) used 12 vCPU-minutes.", "A calculation may also rest on runs that weren't added for it."]}}